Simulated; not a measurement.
{"formula": "Sr7Mn4O13", "space_group": "P2_1/c", "property": "orbital make-up of the electronic states", "method": {"name": "r²SCAN+U (U = 1.7 eV on Mn), with Löwdin's projections of the states", "program": "our DFT code", "known_error": "In our tests on eleven compounds of Cr to Ni, VASP's U, which acts on other orbitals than our DFT code's, gave the d states 1 to 9 points more of the valence edge, in one made the lowest empty state another band's, and moved the d states' centre up by up to 0.4 eV and the anion's p down by up to 0.6 in the five where those were compared, while another choice of orbitals often changes a share by 10 to 60% of itself."}, "notes": ["Our DFT code projects the states on free atoms' orbitals, made orthogonal by Löwdin's method, and our own script averages over energy, so counts and shares are approximate.", "A shell's centre is the mean energy of the middle 80% of its filled states, over all its element's atoms, and its marks are the means around their 10% and 90% points. Its count includes its share of the bonds, so a formally empty shell has one too.", "What a shell has below the lowest energy that is counted, as in the 2s bands of N, O and F, is left out, so its count can be short.", "Energies are from the valence-band top, and states are counted down to −12 eV. A shell may have gaps between its marks, so its centre is a mean and needn't be a level. Weight in a distant band can pull a mark far out, and the centre too.", "The U lowers the filled states of the shell that it acts on and raises the empty ones, so these figures depend on its size.", "The shares of the highest filled and the lowest empty state are means over any states that are degenerate with them. Those within 0.3 eV can differ, since a flatter band nearby can outweigh that state.", "The rest of the states lies in shells that aren't named, such as most elements' outer s, or in no orbital, as between the atoms. Most metals' empty p shells aren't projected on, so their neighbours' counts and shares take in part of that weight.", "The empty d shell of Sr is projected on for the shares, and not for the counts.", "The d shell of Sr is wide enough to take in part of the neighbours' states, so its weight in the filled states can be too high.", "The remaining notes are on the crystal's structure and ground state.", "In our tests on oxides, the gap in r²SCAN with a U missed measured ones by 0.5 eV on average, and was about as often too wide as too narrow.", "r²SCAN+U can choose the wrong magnetic order, or give one to a crystal that really has none."], "caution": "The crystal's structure or ground state is in some doubt; see the notes after the results.", "structure": {"cell": {"a": 6.864, "b": 9.801, "c": 10.085, "beta": 94.28}, "sites": [["Sr", "2a", 0, 0, 0], ["Sr", "4e", 0.1634, 0.1407, 0.3017], ["Sr", "4e", 0.336, 0.011, 0.6616], ["Sr", "4e", 0.4938, 0.1782, 0.0372], ["Mn", "4e", 0.0747, 0.6649, 0.9236], ["Mn", "4e", 0.2688, 0.6768, 0.7203], ["O", "2c", 0, 0, 0.5], ["O", "4e", 0.0046, 0.6064, 0.7275], ["O", "4e", 0.1608, 0.2461, 0.544], ["O", "4e", 0.1727, 0.6733, 0.3331], ["O", "4e", 0.3386, 0.5904, 0.9157], ["O", "4e", 0.3453, 0.5281, 0.6222], ["O", "4e", 0.4974, 0.2284, 0.2993]], "relaxed_in": "r²SCAN+U (U = 1.7 eV on Mn)", "starting_structure": "a calculated one from the Materials Project"}, "values": {"filled_shells": {"Mn 3d": {"electrons_per_atom": 5.0, "centre_eV": -3.34, "lower_mark_eV": -5.1, "upper_mark_eV": -0.7}, "O 2p": {"electrons_per_atom": 5.2, "centre_eV": -2.31, "lower_mark_eV": -4.4, "upper_mark_eV": -0.7}}, "shares_within_0.3_eV_of_the_valence_band_top_percent": {"O 2p": 62, "Mn 3d": 29, "Sr 4d": 4, "the rest": 5}, "shares_within_0.3_eV_of_the_conduction_band_bottom_percent": {"Mn 3d": 55, "O 2p": 30, "Sr 4d": 6, "the rest": 10}, "shares_of_the_highest_filled_state_percent": {"O 2p": 60, "Mn 3d": 32, "Sr 4d": 4, "the rest": 5}, "shares_of_the_lowest_empty_state_percent": {"Mn 3d": 55, "O 2p": 26, "Sr 4d": 7, "the rest": 12}}, "ground_state": {"method": "r²SCAN+U", "program": "our DFT code", "energy_above_hull_meV_per_atom": 25, "magnetic_order": "antiferromagnetic"}, "notes_on_the_results": {"notes": ["The remaining notes are on the crystal's structure and ground state.", "The electrons with a U may settle in several states, and this is the lowest that a search found in this cell."]}, "run_times": {"this_property": ["Our DFT code, r²SCAN+U single point with density of states, 2 runs (48 atoms, 36 k-points, 288-point k-mesh for the density of states, spin-polarised): 16 to 18 min each on 16 vCPUs (AMD EPYC).", "Of these, the runs added for the analysis of the shells (methods run: r²SCAN+U) used 4.7 vCPU-hours.", "Of these, the runs added for the analysis of the band edges (methods run: r²SCAN+U) used 4.2 vCPU-hours.", "A calculation may also rest on runs that weren't added for it."]}}